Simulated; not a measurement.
{"formula": "C14H32Br6P2Se", "space_group": "P-1", "property": "electric field gradients and quadrupole couplings", "method": {"name": "r²SCAN+rVV10", "program": "dft", "known_error": "In our tests on 74 crystals, 83 quadrupole couplings of various elements lay typically 10% from the measured ones, and within 25% four times in five, though small ones can be far off."}, "notes": ["The gradients are for atoms at rest. Vzz is the tensor's principal value of largest size. A coupling is the size of eQVzz/h, for the isotope's tabulated quadrupole moment Q (Stone, IAEA, INDC(NDS)-0833, 2021). A site's number counts its element's sites in the structure's order.", "Our tests had no ²H. Where water or a CH₃, NH₃ or NH₄ group turns, a measured coupling is an average, and can be far smaller.", "The remaining notes are on the crystal's structure and ground state.", "In a crystal of molecules, the gap in r²SCAN+rVV10 was typically 35 to 45% narrower than by G₀W₀ in our tests."], "caution": "Some of these results are doubtful; see the notes after them.", "structure": {"cell": {"a": 7.817, "b": 8.636, "c": 9.919, "alpha": 109.51, "beta": 91.34, "gamma": 103.74}, "sites": [["C", "2i", 0.0884, 0.3095, 0.6487], ["C", "2i", 0.2873, 0.3627, 0.6376], ["C", "2i", 0.3174, 0.975, 0.6263], ["C", "2i", 0.3248, 0.1101, 0.7738], ["C", "2i", 0.3484, 0.5476, 0.6454], ["C", "2i", 0.4146, 0.4765, 0.9501], ["C", "2i", 0.4249, 0.0777, 0.8912], ["H", "2i", 0.0203, 0.3354, 0.5643], ["H", "2i", 0.0393, 0.1745, 0.6322], ["H", "2i", 0.0559, 0.3836, 0.7531], ["H", "2i", 0.1891, 0.1106, 0.8012], ["H", "2i", 0.2361, 0.8546, 0.629], ["H", "2i", 0.2579, 0.0012, 0.5382], ["H", "2i", 0.2913, 0.5551, 0.547], ["H", "2i", 0.3173, 0.2793, 0.5353], ["H", "2i", 0.299, 0.6309, 0.7363], ["H", "2i", 0.2982, 0.4182, 0.9933], ["H", "2i", 0.3638, 0.948, 0.8861], ["H", "2i", 0.3867, 0.588, 0.9346], ["H", "2i", 0.4121, 0.1606, 0.9989], ["H", "2i", 0.4501, 0.9605, 0.6042], ["H", "2i", 0.4353, 0.9108, 0.1244], ["H", "2i", 0.4923, 0.5947, 0.6535], ["P", "2i", 0.4117, 0.3222, 0.7726], ["Se", "1a", 0, 0, 0], ["Br", "2i", 0.0538, 0.7063, 0.9741], ["Br", "2i", 0.1664, 0.1269, 0.2614], ["Br", "2i", 0.3189, 0.6493, 0.2807]], "relaxed_in": "r²SCAN+rVV10", "starting_structure": "a measured one from the Crystallography Open Database"}, "values": {"sites": {"C1": {"Vzz_1e21_V_per_m2": 1.47, "asymmetry": 0.17}, "C2": {"Vzz_1e21_V_per_m2": 1.59, "asymmetry": 0.37}, "C3": {"Vzz_1e21_V_per_m2": 1.22, "asymmetry": 0.13}, "C4": {"Vzz_1e21_V_per_m2": 1.61, "asymmetry": 0.33}, "C5": {"Vzz_1e21_V_per_m2": 1.39, "asymmetry": 0.14}, "C6": {"Vzz_1e21_V_per_m2": 1.67, "asymmetry": 0.8}, "C7": {"Vzz_1e21_V_per_m2": 1.43, "asymmetry": 0.28}, "H1": {"Vzz_1e21_V_per_m2": 2.78, "asymmetry": 0.05, "isotope": "2H", "quadrupole_coupling_size_MHz": 0.192, "highest_NQR_line_MHz": 0.146}, "H2": {"Vzz_1e21_V_per_m2": 2.75, "asymmetry": 0.05, "isotope": "2H", "quadrupole_coupling_size_MHz": 0.19, "highest_NQR_line_MHz": 0.145}, "H3": {"Vzz_1e21_V_per_m2": 2.67, "asymmetry": 0.07, "isotope": "2H", "quadrupole_coupling_size_MHz": 0.185, "highest_NQR_line_MHz": 0.142}, "H4": {"Vzz_1e21_V_per_m2": 2.49, "asymmetry": 0.02, "isotope": "2H", "quadrupole_coupling_size_MHz": 0.172, "highest_NQR_line_MHz": 0.13}, "H5": {"Vzz_1e21_V_per_m2": 2.79, "asymmetry": 0.04, "isotope": "2H", "quadrupole_coupling_size_MHz": 0.193, "highest_NQR_line_MHz": 0.146}, "H6": {"Vzz_1e21_V_per_m2": 2.75, "asymmetry": 0.04, "isotope": "2H", "quadrupole_coupling_size_MHz": 0.19, "highest_NQR_line_MHz": 0.145}, "H7": {"Vzz_1e21_V_per_m2": 2.79, "asymmetry": 0.03, "isotope": "2H", "quadrupole_coupling_size_MHz": 0.193, "highest_NQR_line_MHz": 0.146}, "H8": {"Vzz_1e21_V_per_m2": 2.58, "asymmetry": 0.01, "isotope": "2H", "quadrupole_coupling_size_MHz": 0.178, "highest_NQR_line_MHz": 0.134}, "H9": {"Vzz_1e21_V_per_m2": 2.71, "asymmetry": 0.04, "isotope": "2H", "quadrupole_coupling_size_MHz": 0.187, "highest_NQR_line_MHz": 0.142}, "H10": {"Vzz_1e21_V_per_m2": 2.47, "asymmetry": 0.05, "isotope": "2H", "quadrupole_coupling_size_MHz": 0.171, "highest_NQR_line_MHz": 0.13}, "H11": {"Vzz_1e21_V_per_m2": 2.76, "asymmetry": 0.05, "isotope": "2H", "quadrupole_coupling_size_MHz": 0.191, "highest_NQR_line_MHz": 0.146}, "H12": {"Vzz_1e21_V_per_m2": 2.66, "asymmetry": 0.07, "isotope": "2H", "quadrupole_coupling_size_MHz": 0.184, "highest_NQR_line_MHz": 0.141}, "H13": {"Vzz_1e21_V_per_m2": 2.78, "asymmetry": 0.04, "isotope": "2H", "quadrupole_coupling_size_MHz": 0.192, "highest_NQR_line_MHz": 0.146}, "H14": {"Vzz_1e21_V_per_m2": 2.76, "asymmetry": 0.04, "isotope": "2H", "quadrupole_coupling_size_MHz": 0.191, "highest_NQR_line_MHz": 0.145}, "H15": {"Vzz_1e21_V_per_m2": 2.67, "asymmetry": 0.05, "isotope": "2H", "quadrupole_coupling_size_MHz": 0.184, "highest_NQR_line_MHz": 0.14}, "H16": {"Vzz_1e21_V_per_m2": 2.7, "asymmetry": 0.04, "isotope": "2H", "quadrupole_coupling_size_MHz": 0.187, "highest_NQR_line_MHz": 0.142}, "P": {"Vzz_1e21_V_per_m2": 10.5, "asymmetry": 0.29}, "Se": {"Vzz_1e21_V_per_m2": -101, "asymmetry": 0.04}, "Br1": {"Vzz_1e21_V_per_m2": 39.3, "asymmetry": 0.15, "Vzz_axis": "towards a neighbouring Se", "isotope": "79Br", "quadrupole_coupling_size_MHz": 294, "highest_NQR_line_MHz": 147}, "Br2": {"Vzz_1e21_V_per_m2": 41.1, "asymmetry": 0.06, "Vzz_axis": "along its bonds to H and Se", "isotope": "79Br", "quadrupole_coupling_size_MHz": 307, "highest_NQR_line_MHz": 154}, "Br3": {"Vzz_1e21_V_per_m2": 66.4, "asymmetry": 0.01, "Vzz_axis": "towards a neighbouring P", "isotope": "79Br", "quadrupole_coupling_size_MHz": 496, "highest_NQR_line_MHz": 248}}}, "ground_state": {"method": "r²SCAN+rVV10", "program": "dft", "energy_above_hull_meV_per_atom": 25, "magnetic_order": "none"}, "notes_on_the_results": {"notes": ["By Löwdin's projections, Br1's p orbital along the axis of Vzz holds 1.55 electrons, and the two across it 1.95 each on average; Br2's p orbital along the axis of Vzz holds 1.55 electrons, and the two across it 1.96 each on average; Br3's p orbital along the axis of Vzz holds 1.30 electrons, and the two across it 1.92 each on average. These counts move charge from anions to cations, so they compare only between sites with like neighbours, and to about 0.03 electron. In our tests such counts followed large changes of a gradient, but not always those of about 10%.", "Where the asymmetry is near 1, Vzz's sign and axis say little."]}, "run_times": {"this_property": ["r²SCAN+rVV10 single point with electric field gradients (55 atoms, 72 k-points): 21 s on 16 vCPUs (AMD EPYC).", "r²SCAN+rVV10 single point (55 atoms, 72 k-points): 39 s on 16 vCPUs (Intel Xeon).", "Together these used 16 vCPU-minutes."]}}